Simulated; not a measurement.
{"formula": "(N2H6)(AsF3)F2", "space_group": "Ama2", "property": "effective masses", "method": {"name": "r²SCAN+rVV10 without spin–orbit coupling or phonons, as the bare bands' conductivity masses, averaged over each edge's carriers at 300 K", "program": "The DFT code and BoltzTraP2 26.3.1"}, "notes": ["A carrier's mass is the harmonic mean over directions.", "The distance to the next band is the least at one k-point, among the states within 0.1 eV of the edge.", "Values are capped at 50 mₑ. A heavier mass is only rough, and the interpolation's noise can make it far too light.", "Coordinates of k are in the reciprocal axes of the conventional cell.", "The remaining notes are on the crystal's structure and ground state.", "In a crystal of molecules, the gap in r²SCAN+rVV10 was typically 35 to 45% narrower than by G₀W₀ in our tests."], "caution": "Some of these results are doubtful; see the notes after them.", "values": {"electron_mass_mₑ": 1.5, "electron_masses_by_direction_mₑ": {"along b": 0.85, "along c": 1.5, "along a": 6.7}, "electron_density_of_states_mass_mₑ": 1.7, "effective_density_of_conduction_states_at_300_K_per_cm3": 5.4e+19, "conduction_bottom_at": "zone-boundary point k = (0, 1, 0)", "distance_to_the_next_conduction_band_eV": 0.0, "hole_mass_mₑ": 4.9, "hole_masses_by_direction_mₑ": {"along b": 3.1, "along c": 3.4, "along a": "over 50"}, "hole_density_of_states_mass_mₑ": 7.2, "effective_density_of_valence_states_at_300_K_per_cm3": 4.8e+20, "valence_top_at": "zone-boundary point k = (0.5, 0.5, 0.5)", "distance_to_the_next_valence_band_eV": 0.1}, "structure": {"cell": {"a": 14.703, "b": 7.925, "c": 4.274}, "sites": [["As", "4b", 0.25, 0.2504, 0], ["N", "8c", 0.0489, 0.0046, 0.2285], ["H", "8c", 0.0675, 0.1328, 0.2291], ["H", "8c", 0.0714, 0.4415, 0.9327], ["H", "8c", 0.0726, 0.4415, 0.5265], ["F", "4b", 0.25, 0.4353, 0.7692], ["F", "8c", 0.0865, 0.3318, 0.2242], ["F", "8c", 0.1662, 0.1564, 0.7657]], "relaxed_in": "r²SCAN+rVV10", "starting_structure": "a measured one from the Crystallography Open Database"}, "ground_state": {"method": "r²SCAN+rVV10", "program": "dft", "energy_above_hull_meV_per_atom": 90, "magnetic_order": "none"}, "notes_on_the_results": {"notes": ["Holes, whose edge lies at the zone-boundary point k = (0.5, 0.5, 0.5): 3.11 mₑ along b, 3.44 along c and over 7300 along a, with a harmonic mean of 4.90. Their density-of-states mass, with all bands and valleys, is 7.19 mₑ. At the edge's own wavevector, the next band lies 0.34 eV lower. Among the states within 0.1 eV of the edge, that vertical distance falls to about 0.10 eV.", "The remaining notes are on the crystal's structure and ground state.", "Its volume ends 10% smaller than in the measured structure from which it began. The calculation leaves out thermal and zero-point expansion.", "The crystal's relaxation began in space group Pnn2 with 56 atoms in the primitive cell, and ended within 0.03 Å of the higher symmetry of space group Ama2."], "on_the_method": {"known_error": "We have no test on crystals of molecules or on bands as narrow as its holes', whose masses depend strongly on the functional, and whose real carriers often hop as small polarons."}}, "run_times": {"this_property": ["r²SCAN+rVV10 single point with band energies, 5 runs (28 atoms, 48 k-points): from 22 s (bands at 62 k-points) to 90 s (bands at 320 k-points) on 16 vCPUs (Intel Xeon), summing to 3.8 min.", "r²SCAN+rVV10 single point with band energies, 2 runs (28 atoms, 48 k-points): 29 s (bands at 1 k-point) and 34 s (bands at 7 k-points) on 4 vCPUs (Intel Xeon).", "BoltzTraP2, band interpolation and Boltzmann transport (28 atoms, 6 bands, 536 irreducible k-points): 47 s on 4 vCPUs (AMD EPYC).", "Together these used 68 vCPU-minutes."]}}